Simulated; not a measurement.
{"formula": "LiCdBO3", "space_group": "P-6", "property": "phonon spectrum", "method": {"name": "harmonic phonons by finite displacements in r²SCAN", "program": "The DFT code for the forces and phonopy 4.13 for the interpolation, with our own scripts for the force constants and sums", "known_error": "In our tests of r²SCAN on insulators without moments, the highest optical frequency at Γ, without any longitudinal shift, was typically 1.3% from the measured one (91 crystals) and the entropy at 298 K 1.2% (62), with nine in ten within about 6 and 4%, but one soft polar mode was 30% too low."}, "notes": ["The force constants are from frozen waves at 4 distinct wavevectors, on a superlattice that is at least 6 Å across.", "The LO–TO splitting is from Born charges and ε∞ found by perturbation theory with r²SCAN.", "The optical frequencies at Γ are without the shift of the longitudinal modes.", "The sums over the modes are given whether or not the crystal survives to each temperature, and leave out anharmonicity and thermal expansion.", "An instability between the calculated wavevectors could be missed, as could a weak one to a uniform strain.", "The Debye temperature is that of a Debye spectrum with the same mean frequency, and can lie far from the usual one, which rests on the sound waves.", "The dispersion's lines are in the reciprocal axes of the conventional cell, and run from Γ up to the wave that doubles the primitive cell. A point with * is interpolated, which is least sure for the lowest branches, and can make a real mode imaginary. At ζ = 0 the longitudinal modes have their shift for that direction. On a superlattice under 10 Å across, a low mode with * can be off by half or more, as one was in our test of HfVGe. Here the interpolation may well make the lowest modes too soft.", "The remaining notes are on the crystal's structure and ground state.", "The gap in r²SCAN is typically 20 to 30% too narrow, by our tests."], "caution": "Some of these results are doubtful; see the notes after them.", "structure": {"cell": {"a": 8.312, "c": 3.255}, "sites": [["Li", "3j", 0.3832, 0.0413, 0], ["Cd", "3k", 0.0302, 0.7027, 0.5], ["B", "1a", 0, 0, 0], ["B", "1c", "1/3", "2/3", 0], ["B", "1f", "2/3", "1/3", 0.5], ["O", "3j", 0.1915, 0.1055, 0], ["O", "3j", 0.2276, 0.4755, 0], ["O", "3k", 0.5402, 0.1446, 0.5]], "relaxed_in": "r²SCAN", "starting_structure": "a measured one from the Crystallography Open Database"}, "values": {"has_imaginary_modes": false, "highest_frequency_cm-1": 1359, "optical_frequencies_at_gamma_cm-1": [49, 49, 74, 98, 106, 106, 131, 131, 136, 159, 186, 186, 218, 218, 257, 260, 260, 275, 275, 293, 296, 296, 316, 362, 376, 380, 380, 452, 452, 474, 474, 488, 490, 610, 610, 624, 624, 636, 636, 719, 722, 725, 914, 932, 942, 1226, 1226, 1283, 1283, 1325, 1325], "highest_longitudinal_frequency_at_gamma_cm-1": 1359, "frequencies_at_zone_boundary_cm-1": {"M": [31, 36, 42, 69, 73, 94, 101, 108, 114, 120, 132, 153, 165, 180, 181, 230, 240, 241, 255, 259, 261, 262, 274, 298, 318, 341, 350, 377, 379, 380, 459, 463, 470, 476, 505, 508, 614, 618, 624, 632, 636, 640, 719, 722, 725, 915, 931, 940, 1245, 1248, 1262, 1334, 1342, 1354], "L": [76, 77, 87, 92, 95, 104, 132, 142, 150, 187, 217, 222, 252, 254, 257, 275, 286, 300, 307, 314, 319, 320, 336, 336, 349, 355, 367, 425, 427, 439, 442, 446, 462, 462, 470, 477, 600, 605, 614, 614, 614, 618, 767, 773, 773, 906, 922, 930, 1208, 1216, 1230, 1230, 1235, 1240], "A": [85, 89, 89, 96, 96, 97, 143, 143, 157, 189, 189, 233, 255, 255, 263, 267, 267, 301, 314, 314, 325, 326, 326, 334, 337, 363, 363, 427, 427, 438, 438, 457, 462, 467, 467, 473, 601, 601, 614, 614, 616, 616, 767, 773, 773, 906, 922, 931, 1207, 1207, 1230, 1230, 1241, 1241]}, "dispersion_cm-1": {"(ζ, 0, 0)": {"ζ = 0": [0, 0, 0, 49, 49, 74, 98, 106, 106, 131, 131, 136, 159, 186, 186, 218, 257, 257, 260, 260, 275, 276, 293, 296, 296, 316, 362, 376, 380, 380, 452, 455, 474, 488, 490, 535, 610, 611, 624, 628, 636, 637, 719, 722, 725, 914, 932, 942, 1226, 1282, 1283, 1320, 1325, 1359], "ζ = 1/4*": [18, 36, 45, 46, 70, 82, 97, 104, 111, 123, 131, 146, 161, 183, 184, 222, 250, 256, 258, 260, 261, 263, 285, 296, 310, 329, 359, 377, 380, 380, 453, 457, 473, 485, 493, 526, 612, 614, 623, 630, 637, 638, 719, 722, 725, 914, 931, 941, 1232, 1267, 1270, 1329, 1335, 1357], "ζ = 1/2": [31, 36, 42, 69, 73, 94, 101, 108, 114, 120, 132, 153, 165, 180, 181, 230, 240, 241, 255, 259, 261, 262, 274, 298, 318, 341, 350, 377, 379, 380, 459, 463, 470, 476, 505, 508, 614, 618, 624, 632, 636, 640, 719, 722, 725, 915, 931, 940, 1245, 1248, 1262, 1334, 1342, 1354]}, "(ζ, ζ, 0)": {"ζ = 0": [0, 0, 0, 49, 49, 74, 98, 106, 106, 131, 131, 136, 159, 186, 186, 218, 257, 257, 260, 260, 275, 276, 293, 296, 296, 316, 362, 376, 380, 380, 452, 455, 474, 488, 490, 535, 610, 611, 624, 628, 636, 637, 719, 722, 725, 914, 932, 942, 1226, 1282, 1283, 1320, 1325, 1359], "ζ = 1/3*": [32, 37, 39, 79, 80, 82, 104, 109, 117, 119, 131, 155, 166, 178, 180, 232, 237, 237, 255, 261, 262, 263, 280, 286, 323, 343, 346, 377, 379, 380, 463, 464, 472, 492, 494, 496, 614, 618, 622, 637, 637, 639, 719, 722, 725, 915, 931, 940, 1247, 1251, 1255, 1334, 1345, 1352], "ζ = 1/2": [31, 36, 42, 69, 73, 94, 101, 108, 114, 120, 132, 153, 165, 180, 181, 230, 240, 241, 255, 259, 261, 262, 274, 298, 318, 341, 350, 377, 379, 380, 459, 463, 470, 476, 505, 508, 614, 618, 624, 632, 636, 640, 719, 722, 725, 915, 931, 940, 1245, 1248, 1262, 1334, 1342, 1354]}, "(0, 0, ζ)": {"ζ = 0": [0, 0, 0, 49, 49, 74, 98, 106, 106, 131, 131, 143, 159, 186, 186, 218, 218, 260, 260, 275, 275, 293, 296, 296, 298, 316, 362, 380, 380, 450, 452, 452, 474, 474, 488, 490, 610, 610, 624, 624, 636, 636, 720, 724, 756, 914, 932, 942, 1226, 1226, 1283, 1283, 1325, 1325], "ζ = 1/4*": [46, 46, 66, 93, 95, 95, 122, 122, 123, 201, 201, 210, 230, 230, 242, 262, 262, 273, 276, 276, 286, 286, 312, 316, 316, 318, 351, 405, 405, 447, 447, 455, 470, 470, 474, 481, 605, 605, 619, 619, 625, 625, 744, 748, 765, 909, 925, 935, 1216, 1216, 1254, 1254, 1282, 1282], "ζ = 1/2": [85, 89, 89, 96, 96, 97, 143, 143, 157, 189, 189, 233, 255, 255, 263, 267, 267, 301, 314, 314, 325, 326, 326, 334, 337, 363, 363, 427, 427, 438, 438, 457, 462, 467, 467, 473, 601, 601, 614, 614, 616, 616, 767, 773, 773, 906, 922, 931, 1207, 1207, 1230, 1230, 1241, 1241]}}, "density_of_states": {"bin_width_cm-1": 100, "percent_of_modes": [12, 9, 19, 12, 14, 1, 11, 6, 0, 6, 0, 0, 9, 2]}, "mean_frequency_cm-1": 480, "mean_frequency_by_element_cm-1": {"Li": 432, "Cd": 125, "B": 890, "O": 478}, "debye_temperature_of_the_mean_frequency_K": 921, "widest_gap_cm-1": 265, "branch_groups": [{"branches": 27, "range_cm-1": [0, 367], "kinetic_energy_percent": {"O": 56, "Cd": 33}}, {"branches": 9, "range_cm-1": [376, 535], "kinetic_energy_percent": {"Li": 82, "O": 15}}, {"branches": 6, "range_cm-1": [599, 640], "kinetic_energy_percent": {"O": 87}}, {"branches": 3, "range_cm-1": [719, 773], "kinetic_energy_percent": {"B": 78, "O": 22}}, {"branches": 1, "range_cm-1": [906, 915], "kinetic_energy_percent": {"O": 99}}, {"branches": 2, "range_cm-1": [922, 942], "kinetic_energy_percent": {"O": 99}}, {"branches": 6, "range_cm-1": [1207, 1359], "kinetic_energy_percent": {"B": 74, "O": 26}}], "zero_point_energy_meV_per_atom": 89.3, "vibrational_free_energy_meV_per_atom": {"50 K": 89, "100 K": 87, "200 K": 79, "298 K": 64, "600 K": -13, "1000 K": -167}, "vibrational_entropy_J_per_K_mol_atoms": {"50 K": 1.5, "100 K": 4.7, "200 K": 11.5, "298 K": 17.4, "600 K": 30.9, "1000 K": 42.5}, "isochoric_heat_capacity_J_per_K_mol_atoms": {"50 K": 2.8, "100 K": 6.8, "200 K": 13.0, "298 K": 16.6, "600 K": 21.6, "1000 K": 23.6}, "isochoric_specific_heat_at_298_K_J_per_g_K": 0.56, "mean_on_site_force_constant_N_per_m": {"Li": 80, "Cd": 149, "B": 606, "O": 305}, "rms_displacement_along_one_axis_at_298_K_Å": null, "rms_displacement_along_one_axis_at_0_K_Å": null, "rms_displacement_by_axis_at_298_K_Å": null}, "ground_state": {"method": "r²SCAN", "program": "dft", "energy_above_hull_meV_per_atom": 0, "magnetic_order": "none"}, "notes_on_the_results": {"notes": ["No mode is imaginary at the wavevectors that were calculated. Between them the interpolation dips to 7i cm⁻¹ in a few modes, which is probably its own error.", "The zone's boundary is listed only where a wave doubles the cell. The softest mode there has 70% of its kinetic energy on Cd and 26% on O, and moves the atoms mostly along c. O moves furthest.", "The displacements are unsettled and may be far off, and the sums at 50 to 200 K are less sure than the rest, since they rest on the longest waves, which the interpolation makes too soft."]}, "run_times": {"this_property": ["r²SCAN single point (18 atoms, 96 k-points): 18 s on 4 vCPUs (AMD EPYC).", "r²SCAN single point, 101 runs: from 6 s (18 atoms, 96 k-points) to 29 s (36 atoms, 48 k-points) on 16 vCPUs, summing to 22 min.", "r²SCAN DFPT permittivity and Born charges with their ground state (18 atoms, 63 k-points, further k-points of its own for the field's response): 14 s on 16 vCPUs (AMD EPYC).", "phonopy, phonon spectrum and thermal properties from given force constants (18 atoms): 7 s on 4 vCPUs (AMD EPYC).", "phonopy, phonon density of states from given force constants (18 atoms): 5 s on 4 vCPUs (AMD EPYC).", "phonopy, phonon dispersion from given force constants (18 atoms): 2 s on 4 vCPUs (AMD EPYC).", "Together these used 6.1 vCPU-hours."]}}